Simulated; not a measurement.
{"formula": "EuPd2Bi2", "space_group": "P4/nmm", "property": "Mössbauer parameters", "of": {"nucleus": "151Eu"}, "method": {"name": "r²SCAN+rVV10", "program": "dft", "known_error": "In our tests its isomer shifts missed 26 measured ones by 1.3 mm/s on average, of a range of 14."}, "notes": ["The parameters are for atoms at rest. Velocities are for the γ ray of 21.54 keV. The coupling is eQVzz, for the ground level's tabulated quadrupole moment Q of +903 mb (Stone, IAEA, INDC(NDS)-0833, 2021).", "The isomer shift is against EuF₃, from the density at the nucleus by a straight line that is fitted to the measured shifts of 26 sites. It spreads the shifts of Eu(II) about half as widely again as they are measured. For Eu(III) it has held only in oxides and a fluoride. Beside Cl and Br, r²SCAN left that ion partly divalent, and its shift 4 mm/s too low. We haven't compared this nucleus's calculated couplings with measured ones.", "Spin–orbit coupling is left out, which can move the gradients at and beside Eu and Bi. In our tests it moved some heavy elements' by next to nothing, and Bi's in Bi₂Se₃ by over half.", "The gradients are those of the magnetic state, whose order, uneven filling of the orbitals or slight distortion can give a site a gradient or an asymmetry that the structure's symmetry forbids.", "In a metal, Eu that is really trivalent or of intermediate valence can come out too nearly divalent, with a shift that is several mm/s too low.", "The remaining notes are on the crystal's structure and ground state.", "A real form can lie above another if it is made at high pressure or temperature. DFT can also misrank two forms, as r²SCAN puts rutile above anatase, and hcp Co above bcc.", "r²SCAN can make the volume of a compound of divalent Eu 5% too small.", "r²SCAN puts europium's filled 4f states too high, which often closes a gap."], "caution": "The crystal's structure or ground state is in some doubt; see the notes after the results.", "values": {"sites": {"Eu": {"isomer_shift_mm_per_s": -11.9, "quadrupole_coupling_mm_per_s": 1.97, "Vzz_1e21_V_per_m2": 1.57, "asymmetry": 0.1, "Vzz_axis": "along c (towards a neighbouring Bi)"}}}, "structure": {"origin_choice": 2, "cell": {"a": 4.774, "c": 10.812}, "sites": [["Eu", "2c", 0.25, 0.25, 0.2351], ["Pd", "2a", 0.75, 0.25, 0], ["Pd", "2c", 0.25, 0.25, 0.6295], ["Bi", "2b", 0.75, 0.25, 0.5], ["Bi", "2c", 0.25, 0.25, 0.8745]], "relaxed_in": "r²SCAN+rVV10", "starting_structure": "a calculated one from the Materials Project"}, "ground_state": {"method": "r²SCAN+rVV10", "program": "dft", "energy_above_hull_meV_per_atom": 31, "magnetic_order": "antiferromagnetic"}, "notes_on_the_results": {"notes": ["No hyperfine field is given, since in our tests at Eu and Gd its contact part was 3 to 8 times the whole measured field.", "The remaining notes are on the crystal's structure and ground state.", "Another structure of this formula, one built by analogy with a form of SrPd₂Bi₂, in space group P2_1/m, lies 6 meV per atom below the crystal.", "Spin–orbit coupling takes the ground state's density of states at the Fermi level from 0.53 to 0.77 per eV per atom. So large a change may come from a sharp peak, and is then unreliable.", "r²SCAN+rVV10 can choose the wrong magnetic order in a metal."]}, "run_times": {"this_property": ["r²SCAN+rVV10 single point with electric field gradients, 2 runs (20 atoms, spin-polarised): 60 s (192 k-points) and 88 s (384 k-points) on 16 vCPUs (AMD EPYC)."]}}